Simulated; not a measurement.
{"formula": "TiMo", "space_group": "Cmmm", "property": "relaxed structure and formation energy", "method": {"name": "r²SCAN", "program": "dft", "known_error": "On alloys and other crystals with few anions or none in our tests, it missed measured formation enthalpies by 0.05 eV per atom and volumes by 1.5% on average. Its competing phases and elements may have used any of our builds. Put on one zero, their energies agreed within 0.13 meV per atom in nine of ten, but about one magnetic run in fifty ended in another state."}, "notes": ["A learned potential took the relaxation's first steps, and DFT finished it. No distortion of lower symmetry was looked for, except any that an order of spins or orbitals brings, so the crystal may be unstable against one.", "The hull is built from a list of measured and predicted phases of these elements, in the same method. Most of those were relaxed by a learned potential and then loosely by DFT, which in a few left the potential's cell as it was.", "In our tests the cohesive energies of 22 transition metals missed by 0.4 eV per atom on average, and a compound carries its elements' errors in proportion.", "The states at the Fermi level are averaged over about 0.1 eV.", "A label such as Ti1 counts that element's sites, in the structure's order.", "The formation energy is relative to ω-Ti (lower in r²SCAN than its usual form) and bcc Mo."], "caution": "Some of these results are doubtful; see the notes after them.", "values": {"formation_energy_eV_per_atom": -0.046, "energy_above_hull_meV_per_atom": 72, "cohesive_energy_eV_per_atom": 5.2, "band_gap_eV": 0.0, "states_at_fermi_level_per_eV_per_atom": 1.13, "unenhanced_sommerfeld_coefficient_mJ_per_K2_per_mol_of_atoms": 2.67, "density_g_per_cm3": 7.43, "volume_Å3_per_atom": 16.07, "magnetic_order": "antiferromagnetic", "kind_of_order_is_decided_in_this_method": false, "net_moment_μB_per_formula_unit": 0.0, "dimensions_of_bonding": 3, "is_polar": false, "nearest_neighbours_Å": {"Ti–Mo": 2.67, "Mo–Mo": 2.74}, "neighbours": {"Ti1": "12 Mo (4 at 2.74, 4 at 2.75 and 4 at 3.18 Å) and 2 Ti at 3.02 Å", "Ti2": "5 Mo (4 at 2.67 and 1 at 3.36 Å) and 9 Ti at 2.93 to 3.18 Å", "Ti3": "6 Mo (4 at 2.69 to 2.70 and 2 at 3.06 to 3.32 Å) and 8 Ti (2 at 2.90, 2 at 2.93 and 4 at 3.18 Å)", "Mo1": "8 Mo at 2.74 Å and 6 Ti (2 at 3.06 and 4 at 3.18 Å)", "Mo2": "7 Ti (6 at 2.67 to 2.75 and 1 at 3.36 Å) and 7 Mo (2 at 2.74, 1 at 3.15 and 4 at 3.18 Å)", "Mo3": "7 Ti (6 at 2.67 to 2.74 and 1 at 3.32 Å) and 7 Mo (2 at 2.74, 1 at 3.15 and 4 at 3.18 Å)"}, "lowest_mixture_of_other_formulas": [{"formula": "Ti3Mo2", "space_group": "R-3m", "share_of_atoms": 0.625, "formation_energy_eV_per_atom": -0.101, "structure_is_by_analogy": true}, {"formula": "TiMo2", "space_group": "I4/mmm", "share_of_atoms": 0.375, "formation_energy_eV_per_atom": -0.147, "structure_is_from": "OQMD"}], "energy_above_that_mixture_meV_per_atom": 72}, "structure": {"cell": {"a": 4.499, "b": 15.903, "c": 4.493}, "sites": [["Ti", "2a", 0, 0, 0], ["Ti", "4i", 0, 0.1898, 0], ["Ti", "4j", 0, 0.3076, 0.5], ["Mo", "2c", 0.5, 0, 0.5], ["Mo", "4i", 0, 0.4008, 0], ["Mo", "4j", 0, 0.0989, 0.5]], "relaxed_in": "r²SCAN", "before_relaxation": {"source": "a calculated one from the Open Quantum Materials Database", "space_group": "Cmmm", "cell": {"a": 4.511, "b": 15.733, "c": 4.507}, "sites": [["Ti", "2a", 0, 0, 0], ["Ti", "4i", 0, 0.1915, 0], ["Ti", "4j", 0, 0.3065, 0.5], ["Mo", "2c", 0.5, 0, 0.5], ["Mo", "4i", 0, 0.3994, 0], ["Mo", "4j", 0, 0.1006, 0.5]]}}, "notes_on_the_results": {"notes": ["Another structure of this formula, one from Alexandria in space group Imma, lies 65 meV per atom below the crystal. That structure has a formation energy of −0.111 eV per atom and 16.0 Å³ per atom, and is listed with 4 atoms in its primitive cell. On its own mesh of k-points, that structure's gap is zero in r²SCAN.", "The magnetic order is undecided, since the lowest states are too close to rank with confidence. DFT often gives a metal weak moments that the real one lacks, so this one's may not be real."]}, "run_times": {"relaxation_and_ground_state": ["The learned potential PET-MAD, first guess at the structure, which DFT may not use (10 atoms): 13 s on 4 vCPUs (AMD EPYC).", "r²SCAN single point, 11 runs (10 atoms): from 10 s (224 k-points, light settings) to 85 s (224 k-points, spin-polarised, light settings) on 4 vCPUs (Intel Xeon), summing to 6.9 min.", "r²SCAN single point, 13 runs (spin-polarised): from 11 s (20 atoms, 112 k-points, light settings) to 87 s (20 atoms, 108 k-points, light settings) on 16 vCPUs, summing to 8.8 min.", "r²SCAN relaxation, 2 runs (10 atoms, spin-polarised, 5 steps): 21 s (216 k-points) and 41 s (576 k-points) on 16 vCPUs (Intel Xeon).", "r²SCAN single point (10 atoms, 224 k-points, spin-polarised, light settings): 4.3 min on 4 vCPUs (Intel Xeon).", "r²SCAN single point, 9 runs (20 atoms, spin-polarised, light settings): from 70 s (120 k-points) to 3.7 min (144 k-points) on 16 vCPUs (Intel Xeon), summing to 16 min.", "r²SCAN single point with band energies (20 atoms, 288 k-points, bands at 162 k-points, spin-polarised): 2.0 min on 16 vCPUs (Intel Xeon).", "Together these used 8.1 vCPU-hours."]}}